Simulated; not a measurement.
{"formula": "C8H24MnN2Se10Sn4", "space_group": "I-4", "property": "band gap and magnetic moments under pressure", "method": {"name": "r²SCAN+rVV10, from cells of slightly less and more volume with the shape and atoms relaxed, at 0 K", "program": "dft", "known_error": "In our tests of r²SCAN on nine mostly stiff crystals without moments, the gap's dE/d ln V was on average 1.0 eV from the measured one and its dE/dP 7 meV per GPa, though a soft crystal's error per GPa can be many times that, and those tests say nothing of a magnet's slopes."}, "notes": ["The slopes leave out spin–orbit coupling, which can change them.", "The remaining notes are on the crystal's structure and ground state.", "Without a U, the gap in r²SCAN+rVV10 of a compound with moments on an open d shell can be several times too narrow.", "r²SCAN+rVV10 can choose the wrong magnetic order, or give one to a crystal that really has none."], "caution": "Some of these results are doubtful; see the notes after them.", "values": {"gap_slope_with_pressure_meV_per_GPa": -67.0, "gap_slope_with_log_volume_eV": 0.98, "least_direct_gap_slope_with_log_volume_eV": 0.98, "log_moment_slope_with_log_volume": 0.01, "hydrostatic_bulk_modulus_GPa": 14.6}, "structure": {"cell": {"a": 9.835, "c": 15.335}, "sites": [["N", "2a", 0, 0, 0], ["N", "2c", 0, 0.5, 0.25], ["H", "8g", 0.0284, 0.149, 0.0961], ["H", "8g", 0.0512, 0.3611, 0.1517], ["H", "8g", 0.0585, 0.7046, 0.2355], ["H", "8g", 0.0699, 0.1353, 0.9028], ["H", "8g", 0.0908, 0.3752, 0.3453], ["H", "8g", 0.095, 0.8087, 0.0143], ["Mn", "2b", 0, 0, 0.5], ["Sn", "8g", 0.0829, 0.3117, 0.6567], ["C", "8g", 0.0361, 0.6182, 0.1934], ["C", "8g", 0.0549, 0.8887, 0.0562], ["Se", "4f", 0, 0.5, 0.5547], ["Se", "8g", 0.1101, 0.7832, 0.7485], ["Se", "8g", 0.1293, 0.8069, 0.4292]], "relaxed_in": "r²SCAN+rVV10", "starting_structure": "a measured one from the Crystallography Open Database"}, "ground_state": {"method": "r²SCAN+rVV10", "program": "dft", "energy_above_hull_meV_per_atom": 66, "band_gap_eV": 1.34, "band_gap_with_spin_orbit_eV": 1.34, "magnetic_order": "antiferromagnetic"}, "notes_on_the_results": {"notes": ["With 2% less and more volume (steps of 0.02 in ln V), and the shape and atoms relaxed, in the same magnetic order, the pressure changes by +0.31 and −0.27 GPa, which is a bulk modulus of 14.6 GPa. Each 1% of volume changes a by 0.33% and c by 0.35%.", "The r²SCAN+rVV10 gap changes by −19 meV when squeezed and by +20 meV when stretched, so dE/d ln V is 0.98 eV and dE/dP is −67.0 meV per GPa.", "The gap stays direct, so the least direct gap has nearly the same slope.", "The integral of the spin density's size, which is 0.10 μB per atom, changes by −0.03% when squeezed and by +0.03% when stretched, so d ln m/d ln V is 0.01.", "A slope of under 1 eV in the volume is within the method's error, so even its sign is unsure.", "The remaining notes are on the crystal's structure and ground state.", "The spins lie 9.8 Å or more apart and hardly couple, so they would be paramagnetic at all but the lowest temperatures."]}, "run_times": {"this_property": ["r²SCAN+rVV10 relaxation in a fixed cell, 9 runs (98 atoms, 30 k-points, spin-polarised): from 85 s (1 step) to 5.5 min (6 steps) on 16 vCPUs, summing to 29 min.", "r²SCAN+rVV10 single point with band energies, 3 runs (98 atoms, 30 k-points, spin-polarised): from 1.9 min (bands at 14 k-points) to 6.2 min (bands at 26 k-points) on 16 vCPUs, summing to 14 min.", "Together these used 11 vCPU-hours."]}}